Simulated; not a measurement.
{"material": "amorphous Zr₂Al₂O₇", "defect": "Al vacancy", "method": "These results are calculated by density functional theory, in the hybrid HSE06 unless a key names another functional. The film is modelled by 6 periodic cells, with no surface, which were chosen from 8 for a low energy and a wide gap. First the learned potential PET-MAD-S 1.6 quenched them from the melt at about 60 K/ps, with springs to keep hot anions from pairing. r²SCAN then aged each by keeping whichever of over 100 local disturbances lowered it, and r²SCAN+rVV10 relaxed it to zero stress. Plain r²SCAN then relaxed its atoms once more. Each site is a random Al atom of a cell. The film only relaxes about the defect, and isn't melted or annealed with it. The search can move the defect by a bond or more, and to another place at each charge. Our plane-wave PAW DFT code relaxed each charge at fixed volume and spin, first in r²SCAN (500 eV) from distorted starts and from the neighbouring charges' structures, and then in HSE06 (450 eV) from the best of those, at Γ. Spin–orbit coupling and zero-point motion are left out. Charged cells have Kumagai and Oba's correction, and vertical levels that of Gake et al., both in our own code, with the film's dielectric constants from perturbation theory in r²SCAN, at Γ in one to three of its cells.", "known_error": "In our tests, mostly on vacancies, H and main-group guests in oxides and nitrides, a site's thermodynamic level in HSE06 moved by 0.05 eV in VASP at the same structures (root mean square), by 0.2 in a cell four times as large, and by 0.2 with 60% more starts, which moved a mean of six sites by 0.1. Most hardly moved, and a few by 1 eV or more. Those starts moved HSE06's vertical levels by 0.4 eV, and formation energies in both HSE06 and r²SCAN by 0.2, apart from two sites in Si₃N₄. Where we compared them, HSE06's gaps of such cells lay from about 1.5 eV under measured ones (SiO₂ and AlN) to about 1 over (Nb₂O₅), so whether a level near an edge is in a real film's gap isn't settled.", "check_against_measurements": "In HSE06, eleven vertical levels in amorphous oxides were 0.9 eV from measured absorption, photoemission and detrapping energies (root mean square), which misses our bar of 0.6, though an absorption also has the attraction that these leave out. The error in a change was 1.2 eV, against 2.1 for predicting none. HSE06's thermodynamic levels in two silicate glasses failed against redox potentials in melts: under 80% of pairs were in order, and changes were worse than predicting none. A melt compensates each charge and these cells don't, and the errors follow the defect's charge, by about 1 eV for each unit.", "definitions": "A level is the Fermi level at which two relaxed charges are equal in energy, whatever barrier lies between them. A vertical level keeps the atoms of its first charge, and has no attraction between electron and hole. Each method's edges are its own highest filled and lowest empty levels of the same cell with nothing added. They can be tail states, and they and the film's own traps can lie on the miscoordinated atoms that a fast quench leaves. U is the level at which a charge gains an electron less that at which it loses one. It is given only at sites where every carrier is on or beside the defect, so its mean needn't be the difference of the mean levels. A carrier counts as spread if under about half of it lies in a sphere of 15 atoms' volume. So small a cell can't hold a shallow, hydrogen-like state. A state with no unpaired electron is spin-restricted. Each method has its own state of each charge, which is the lowest that it found, except that one with a spread carrier has to be 0.7 eV lower to count, and one with a carrier trapped elsewhere 0.5 eV. Charges that weren't tried can be lower, as the film itself can trap further carriers. A bond is any contact within 0.45 Å of the covalent radii's sum that no third atom bridges at over 80°. Formation energies have the Fermi level at the method's own valence edge, and exchange atoms with fcc Al. They leave out what the glass itself gained, where undoing the defect shows a gain. An atom's spin or share is that in its Voronoi cell.", "charges_tried": ["−1", "−2", "−3"], "site": "6 of 6", "place_angstrom": [3.94, 6.44, 6.28], "bonds_of_the_Al_that_was_there_in_r2scan": "O at 1.83, O at 1.86, O at 1.86, O at 1.86, O at 1.94 Å", "the_host_cells_atoms_by_number_of_bonds_in_r2scan": {"Al": {"4": 12, "5": 7, "6": 1}, "O": {"2": 2, "3": 62, "4": 5, "5": 1}, "Zr": {"5": 2, "6": 11, "7": 6, "8": 1}}, "structure_before_relaxing_made_from_the_r2scan_host": {"lattice_angstrom": [[11.048, -0.117, -0.36], [-0.117, 11.041, 0.111], [-0.36, 0.111, 11.042]], "positions_angstrom": {"Al1": [9.02, 8.22, 4.74], "Al2": [2.65, 10.62, 2.35], "Al3": [5.67, 11.03, 6.75], "Al4": [9.62, 8.71, 8.34], "Al5": [8.91, 4.61, 0.63], "Al6": [7.13, 10.67, 3.68], "Al7": [0.46, 10.47, 6.82], "Al8": [2.37, 8.99, 0.42], "Al9": [9.7, 0.18, 9.19], "Al10": [9.42, 9.19, 0.56], "Al11": [5.94, 4.72, 7.82], "Al12": [8.61, 5.56, 3.72], "Al13": [2.95, 0.6, 6.79], "Al14": [5.96, 3.73, -0.02], "Al15": [3.17, 3.67, 6.39], "Al16": [4.29, 1.49, 4.34], "Al17": [1.43, 1.29, 10.84], "Al18": [8.94, 4.15, 6.28], "Al19": [6.25, 3.6, 3.49], "O20": [9.26, 1.82, 7.86], "O21": [4.35, 4.64, -0.03], "O22": [7.74, 8.59, 0.64], "O23": [0.22, 1.42, 3.34], "O24": [2.82, 5.28, 5.41], "O25": [0.23, 1.05, 9.61], "O26": [1.49, 5.88, 9.6], "O27": [1.78, 10.68, 0.77], "O28": [10.72, 8.59, 4.51], "O29": [8.55, 9.6, 3.78], "O30": [1.68, 7.55, 1.0], "O31": [3.62, 2.22, 7.44], "O32": [5.72, 3.59, 1.79], "O33": [7.41, 3.96, 7.15], "O34": [0.45, 3.9, 3.93], "O35": [10.13, 4.37, 7.55], "O36": [9.65, 5.37, 5.15], "O37": [1.59, 2.4, 1.07], "O38": [5.91, 9.32, 3.54], "O39": [2.02, 10.0, 6.14], "O40": [4.87, 10.57, 10.47], "O41": [3.09, 2.7, 4.82], "O42": [5.23, 8.0, 10.44], "O43": [5.68, 3.58, 9.15], "O44": [5.26, 7.21, 1.98], "O45": [4.41, 4.82, 7.06], "O46": [6.75, -0.06, 1.81], "O47": [1.39, 3.78, 6.79], "O48": [5.86, 2.08, 4.12], "O49": [8.96, 2.95, 1.48], "O50": [6.36, 1.15, 7.88], "O51": [6.65, 2.02, -0.24], "O52": [7.15, 5.06, 0.29], "O53": [8.7, 8.13, 6.46], "O54": [7.9, 3.97, 3.88], "O55": [1.0, 6.65, 3.8], "O56": [8.74, 3.92, 9.99], "O57": [5.43, 5.19, 3.74], "O58": [5.74, 6.82, 6.0], "O59": [4.36, 0.34, 5.65], "O60": [9.51, 10.76, 1.37], "O61": [3.49, 7.51, 7.73], "O62": [1.48, 9.86, 3.4], "O63": [1.16, 7.09, 6.46], "O64": [2.97, 2.02, 10.27], "O65": [9.52, 2.61, 5.52], "O66": [2.39, 8.85, 9.79], "O67": [6.97, 10.97, 5.52], "O68": [7.81, 7.06, 4.05], "O69": [10.34, 8.38, 1.8], "O70": [2.74, 4.47, 2.14], "O71": [0.64, 3.54, 9.71], "O72": [1.23, 1.02, 7.15], "O73": [7.97, 8.18, 8.98], "O74": [3.69, 7.66, 4.8], "O75": [0.21, 9.27, 8.04], "O76": [6.46, 6.23, 8.55], "O77": [0.48, 5.0, 0.7], "O78": [8.52, 1.05, 3.35], "O79": [5.72, 9.39, 7.47], "O80": [10.39, -0.08, 5.23], "O81": [10.4, 7.07, 8.55], "O82": [3.71, 9.41, 1.6], "O83": [3.69, 10.89, 8.27], "O84": [8.41, 0.96, 10.11], "O85": [9.07, 6.34, 10.84], "O86": [3.33, 1.05, 2.92], "O87": [9.8, 9.58, 10.03], "O88": [9.45, 5.4, 2.22], "O89": [9.04, 10.43, 7.76], "Zr90": [1.86, 2.72, 3.06], "Zr91": [5.63, 7.43, 3.99], "Zr92": [5.73, 9.27, 1.1], "Zr93": [1.75, 8.39, 4.85], "Zr94": [8.14, 1.14, 1.0], "Zr95": [4.26, 9.05, 9.01], "Zr96": [6.95, 7.81, 7.28], "Zr97": [9.71, 2.69, 3.41], "Zr98": [2.29, 4.18, 0.01], "Zr99": [0.23, 2.64, 8.04], "Zr100": [0.19, 6.7, 1.95], "Zr101": [4.57, 1.44, 9.24], "Zr102": [10.38, 5.26, 9.42], "Zr103": [4.54, 5.3, 1.92], "Zr104": [7.62, 2.53, 8.98], "Zr105": [0.82, 5.32, 5.46], "Zr106": [10.43, 10.3, 3.2], "Zr107": [8.82, 0.69, 6.12], "Zr108": [1.4, 7.54, 8.45], "Zr109": [7.1, 7.05, 10.41]}}, "gap_in_hse06_ev": 5.43, "gap_in_r2scan_ev": 4.22, "levels": [{"charges": "−1/−2", "above_valence_edge_in_hse06_ev": 2.8, "below_conduction_edge_in_hse06_ev": 2.63, "above_valence_edge_in_r2scan_ev": 1.74}, {"charges": "−2/−3", "above_valence_edge_in_hse06_ev": 1.89, "below_conduction_edge_in_hse06_ev": 3.54, "above_valence_edge_in_r2scan_ev": 1.27}, {"charges": "−1/−3", "above_valence_edge_in_hse06_ev": 2.35, "below_conduction_edge_in_hse06_ev": 3.09, "above_valence_edge_in_r2scan_ev": 1.5}], "vertical_levels": [{"from_charge": "−2", "to_charge": "−3", "above_valence_edge_in_hse06_ev": 3.61, "below_conduction_edge_in_hse06_ev": 1.82}, {"from_charge": "−3", "to_charge": "−2", "above_valence_edge_in_hse06_ev": 0.58, "below_conduction_edge_in_hse06_ev": 4.86}], "u_by_charge_in_hse06_ev": {"−2": -0.9}, "states_in_hse06": [{"charge": "−1", "unpaired_electrons": 0, "carriers": "on or beside the defect", "lowest_of_the_charges_tried_at_fermi_levels": "below 2.35 eV", "formation_energy_in_r2scan_ev": 10.91, "correction_included_in_hse06_ev": 0.28, "new_bonds_between_anions": ["O24–O74 at 1.47 Å"], "other_minima": [{"uncorrected_energy_over_this_in_hse06_ev": 0.87, "unpaired_electrons": 0}], "unpaired_electrons_tried_in_either_method": [0, 2], "starts": {"HSE06": 2, "r²SCAN": 21}, "largest_force_ev_per_angstrom": 0.03, "relaxed_positions_of_atoms_that_moved_over_0.15_angstrom": {"Al8": [2.38, 8.96, 0.59], "Al11": [5.8, 4.77, 7.72], "Al13": [2.91, 0.47, 6.87], "Al15": [3.25, 3.46, 6.51], "O20": [9.29, 1.97, 7.77], "O24": [3.86, 8.41, 4.74], "O30": [1.77, 7.48, 1.23], "O31": [3.51, 2.09, 7.56], "O34": [0.42, 3.86, 4.08], "O35": [10.31, 4.41, 7.32], "O36": [9.48, 5.33, 5.14], "O38": [6.05, 9.26, 3.43], "O45": [4.45, 4.63, 6.72], "O47": [1.53, 3.87, 6.74], "O54": [7.86, 3.95, 3.7], "O55": [0.81, 6.5, 3.97], "O58": [6.15, 6.81, 5.83], "O61": [3.39, 7.72, 7.96], "O63": [1.27, 6.91, 6.49], "O65": [9.38, 2.62, 5.4], "O66": [2.33, 8.87, 9.96], "O68": [7.91, 7.11, 3.87], "O74": [3.41, 7.16, 4.13], "O76": [6.31, 6.28, 8.53], "Zr93": [1.75, 8.25, 4.92], "Zr105": [0.47, 5.28, 5.68]}}, {"charge": "−2", "unpaired_electrons": 1, "carriers": "on or beside the defect", "formation_energy_in_r2scan_ev": 12.65, "correction_included_in_hse06_ev": 0.65, "atoms_with_most_spin": [{"atom": "O45", "spin": 0.8, "from_where_the_vacancy_was_made_angstrom": 2.1, "bonds": "Al at 1.80, Al at 1.82 Å"}, {"atom": "O31", "spin": 0.14, "from_where_the_vacancy_was_made_angstrom": 4.4, "bonds": "Al at 1.82, Al at 1.93, Zr at 2.18 Å"}], "other_minima": [{"uncorrected_energy_over_this_in_hse06_ev": 0.44, "unpaired_electrons": 1}], "unpaired_electrons_tried_in_either_method": [1], "starts": {"HSE06": 3, "r²SCAN": 11}, "largest_force_ev_per_angstrom": 0.03, "relaxed_positions_of_atoms_that_moved_over_0.15_angstrom": {"Al11": [5.96, 4.92, 7.52], "Al14": [5.96, 3.81, -0.16], "Al15": [3.0, 3.37, 6.23], "Al16": [4.25, 1.31, 4.37], "O24": [2.6, 4.32, 4.7], "O34": [0.27, 3.9, 3.75], "O36": [9.76, 5.27, 5.1], "O38": [6.01, 9.18, 3.55], "O41": [2.74, 1.92, 5.12], "O43": [5.74, 3.75, 9.0], "O45": [4.43, 4.37, 6.74], "O48": [5.6, 2.29, 4.27], "O58": [6.04, 6.46, 6.08], "O59": [4.46, 0.16, 5.65], "O61": [3.44, 7.68, 7.97], "O63": [1.37, 6.9, 6.4], "O74": [3.7, 7.74, 4.52], "Zr90": [1.88, 2.83, 3.21], "Zr91": [5.57, 7.28, 4.14], "Zr105": [0.9, 5.24, 5.31]}}, {"charge": "−3", "unpaired_electrons": 0, "lowest_of_the_charges_tried_at_fermi_levels": "above 2.35 eV", "formation_energy_in_r2scan_ev": 13.92, "correction_included_in_hse06_ev": 1.35, "unpaired_electrons_tried_in_either_method": [0], "starts": {"HSE06": 2, "r²SCAN": 9}, "largest_force_ev_per_angstrom": 0.027, "relaxed_positions_of_atoms_that_moved_over_0.15_angstrom": {"Al11": [5.82, 4.73, 7.66], "Al15": [3.14, 3.5, 6.32], "Al16": [4.25, 1.34, 4.41], "Al17": [1.39, 1.37, 10.98], "O24": [2.56, 4.35, 4.69], "O34": [0.26, 3.91, 3.79], "O37": [1.6, 2.48, 1.21], "O41": [2.78, 2.0, 5.17], "O45": [4.46, 4.55, 6.68], "O48": [5.62, 2.3, 4.27], "O58": [6.06, 6.87, 5.84], "O59": [4.46, 0.19, 5.69], "O61": [3.41, 7.74, 7.92], "O63": [1.35, 6.91, 6.41], "O68": [7.96, 7.06, 3.96], "O74": [3.62, 7.81, 4.37], "Zr90": [1.89, 2.86, 3.27], "Zr105": [0.9, 5.23, 5.35]}}]}